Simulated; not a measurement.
{"formula": "YCu2Sn2", "space_group": "C2/m", "property": "plasma frequency and Fermi velocity", "method": {"name": "r²SCAN", "program": "The DFT code and BoltzTraP2 26.3.1", "known_error": "In our tests on 28 metals, its plasma frequencies missed the measured ones by 13% in the median and were mostly too high, most of all in the magnets Fe and FeSn, at 1.7 and 2.6 times the measured."}, "notes": ["BoltzTraP2 interpolated the bands from 614 irreducible k-points. The sums over the Fermi surface are at 300 K, without spin–orbit coupling. The plasma frequency is Drude's, unscreened. All electrons are taken to have one mean free path λ, which isn't calculated. Correlations that make electrons heavier are left out.", "The remaining notes are on the crystal's structure and ground state.", "r²SCAN puts grey tin, the reference for Sn, about 0.1 eV per atom too far below white tin, the metal (against the real difference in Mehl et al., arXiv:2010.07168). So a metal's formation energy can be about 0.1 eV too high for each Sn atom, as our fit to measured intermetallics also finds, with a wide scatter. That changes its energy above the hull only where elemental Sn is a competing phase."], "values": {"plasma_frequency_eV": 4.95, "rms_fermi_velocity_1e5_m_per_s": 9.22, "resistivity_times_mean_free_path_1e-16_ohm_m2": 18.9, "lowest_plasma_frequency_eV": 4.01, "highest_plasma_frequency_eV": 5.73, "resistivity_times_mean_free_path_along_best_axis_1e-16_ohm_m2": 14.9, "resistivity_times_mean_free_path_along_worst_axis_1e-16_ohm_m2": 26.8}, "structure": {"cell": {"a": 11.032, "b": 4.177, "c": 4.663, "beta": 109.27}, "sites": [["Y", "2a", 0, 0, 0], ["Cu", "4i", 0.2598, 0, 0.8576], ["Sn", "4i", 0.3636, 0, 0.4368]], "relaxed_in": "r²SCAN", "starting_structure": "a calculated one from the Alexandria database"}, "ground_state": {"method": "r²SCAN", "program": "dft", "energy_above_hull_meV_per_atom": 26, "magnetic_order": "none"}, "notes_on_the_results": {"notes": ["The plasma frequency is 5.73 eV at 8° from a, 4.95 along b and 4.01 at 8° from the normal to the ab plane, with a root mean square of 4.95. On their own k-mesh, these sums have 0.22 states per eV and atom at the Fermi level.", "The resistivity times λ is 14.9 × 10⁻¹⁶ Ω m² at 6° from the normal to the bc plane, 18.6 along b and 26.8 at 6° from c, with a harmonic mean of 18.9."]}, "run_times": {"this_property": ["r²SCAN single point with band energies, 2 runs (5 atoms, 420 k-points): 36 s (bands at 216 k-points) and 50 s (bands at 320 k-points) on 4 vCPUs (Intel Xeon).", "r²SCAN single point with band energies (5 atoms, 420 k-points, bands at 614 k-points): 8 s on 16 vCPUs (Intel Xeon).", "BoltzTraP2, band interpolation and Boltzmann transport, 2 runs (5 atoms, 3 bands): 6 s (614 irreducible k-points) and 7 s (216 irreducible k-points) on 4 vCPUs (AMD EPYC).", "Together these used 8.7 vCPU-minutes."]}}